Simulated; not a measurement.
{"formula": "VZnSn4", "space_group": "P4/mcc", "property": "altermagnetism and spin splitting", "method": {"name": "r²SCAN", "program": "dft", "known_error": "Its classing of a given order agreed with a second analysis for all 137 antiferromagnets in our tests, so it is as sure as the calculated order and structure."}, "notes": ["The values leave out spin–orbit coupling.", "The remaining notes are on the crystal's structure and ground state.", "r²SCAN puts grey tin, the reference for Sn, about 0.1 eV per atom too far below white tin, the metal (against the real difference in Mehl et al., arXiv:2010.07168). So a metal's formation energy can be about 0.1 eV too high for each Sn atom, as our fit to measured intermetallics also finds, with a wide scatter. That changes its energy above the hull only where elemental Sn is a competing phase."], "caution": "The crystal's structure or ground state is in some doubt; see the notes after the results.", "values": {"is_altermagnet": false, "largest_spin_moment_within_a_sphere_μB": 1.64}, "structure": {"cell": {"a": 6.863, "c": 5.559}, "sites": [["V", "2a", 0, 0, 0.25], ["Zn", "2c", 0.5, 0.5, 0.25], ["Sn", "8m", 0.1391, 0.3305, 0]], "relaxed_in": "r²SCAN", "starting_structure": "a calculated one from the Alexandria database"}, "ground_state": {"method": "r²SCAN", "program": "dft", "energy_above_hull_meV_per_atom": 149, "magnetic_order": "antiferromagnetic"}, "notes_on_the_results": {"notes": ["In the calculated order, spins are opposed in all of the V–V pairs at 2.78 Å. The real crystal's pattern can be another.", "It isn't an altermagnet, since an inversion takes one spin's atoms to the other's, which makes the two spins' bands the same at every k-point. None of the orders that were searched is one.", "The remaining notes are on the crystal's structure and ground state.", "Only some starts reach its moments, and DFT often gives such a metal moments that the real one lacks, so this one's may not be real."]}}